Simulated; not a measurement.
{"formula": "Sc5MgPd6", "space_group": "Immm", "property": "orbital make-up of the electronic states", "method": {"name": "r²SCAN, with Löwdin's projections of the states", "program": "our DFT code", "known_error": "In our tests on 61 crystals, our DFT code and VASP agreed within 0.05 eV on a centre and 1 point on a share nine times in ten, but another choice of orbitals often changes a share by 10 to 60% of itself, and typically moves a centre by 0.1 eV, or by 0.3 for an early metal's d and 0.7 for a metal's p."}, "notes": ["Our DFT code projects the states on free atoms' orbitals, made orthogonal by Löwdin's method, and our own script averages over energy, so counts and shares are approximate.", "A shell's centre is the mean energy of the middle 80% of its filled states, over all its element's atoms, and its marks are the means around their 10% and 90% points. Its count includes its share of the bonds, so a formally empty shell has one too.", "Energies are from the Fermi level, and states are counted down to −12 eV, or −17 for Sc 3d. A shell may have gaps between its marks, so its centre is a mean and needn't be a level. Weight in a distant band can pull a mark far out, and the centre too.", "Densities of states are of both spins, and are converged to about 5%, except beside narrow peaks and in dips. Those at the Fermi level are averaged over about 0.1 eV, so beside a steep edge they take in its tail.", "The rest of the states lies in shells that aren't named, such as most elements' outer s, or in no orbital, as between the atoms. Most metals' empty p shells aren't projected on, so their neighbours' counts and shares take in part of that weight.", "The d shell of Sc is wide enough to take in part of the neighbours' states, so its weight in the filled states and at the Fermi level can be too high."], "structure": {"cell": {"a": 4.645, "b": 6.525, "c": 13.913}, "sites": [["Sc", "2a", 0, 0, 0], ["Sc", "4i", 0, 0, 0.3382], ["Sc", "4j", 0.5, 0, 0.1675], ["Mg", "2d", 0.5, 0, 0.5], ["Pd", "4h", 0, 0.2588, 0.5], ["Pd", "8l", 0, 0.2463, 0.1695]], "relaxed_in": "r²SCAN", "starting_structure": "a calculated one from the Alexandria database"}, "values": {"filled_shells": {"Sc 3d": {"electrons_per_atom": 1.8, "centre_eV": -2.48, "lower_mark_eV": -4.6, "upper_mark_eV": -0.3}, "Pd 4d": {"electrons_per_atom": 9.3, "centre_eV": -3.64, "lower_mark_eV": -4.6, "upper_mark_eV": -2.5}}, "states_at_the_fermi_level_per_eV_per_atom": 0.54, "mean_states_per_eV_per_atom_in_ranges_from_the_fermi_level": {"−1.5 to 0 eV": 0.45, "−0.3 to 0 eV": 0.55, "0 to 0.3 eV": 0.57, "0 to 1.5 eV": 0.92}, "shares_at_the_fermi_level_percent": {"Sc 3d": 51, "Pd 4d": 15, "the rest": 34}, "states_at_the_fermi_level_per_eV_per_atom_of_its_element": {"Sc 3d": 0.66, "Pd 4d": 0.16}}, "ground_state": {"method": "r²SCAN", "program": "our DFT code", "energy_above_hull_meV_per_atom": 0, "magnetic_order": "none"}, "notes_on_the_results": {"notes": ["Within 1.5 eV of the Fermi level the density of states, per eV and atom and averaged over about 0.1 eV, is highest (1.52) at +1.20 eV. Within 1.5 eV of the Fermi level it is lowest (0.30) at −1.40 eV."]}, "run_times": {"this_property": ["Our DFT code, r²SCAN single point with density of states (12 atoms, 8×8×8 k-mesh, 15×15×15 k-mesh for the density of states): 77 s on 16 vCPUs (AMD EPYC)."]}}